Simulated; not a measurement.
{"what": "the O 1s, As 3d and Ga 2p XPS lines at a defect", "defect": "a dangling bond on As, backed by one As, one Ga and one In", "passivant": "O in place of the As", "place": "0.9 Å into the In₀.₅Ga₀.₅As from interface 1, the upper As-terminated (001) face of In₀.₅Ga₀.₅As under Al₂O₃", "stack": "Al₂O₃ on As-terminated In₀.₅Ga₀.₅As(001)", "series": ["XPS lines: one dangling bond's passivants (at H105, a dangling bond on As, backed by one As, one Ga and one In) in a stack of Al₂O₃ on As-terminated In₀.₅Ga₀.₅As(001), by the passivant", "XPS lines: O in place of the As on the dangling bonds in a stack of Al₂O₃ on As-terminated In₀.₅Ga₀.₅As(001)"], "model": "The clean cell has 247 atoms and is 11.8 × 11.7 Å in the plane. It repeats 20 Å of In₀.₅Ga₀.₅As and 12 Å of amorphous Al₂O₃, with no vacuum. The cell is a periodic stack of 20 Å of In₀.₅Ga₀.₅As(001), at its own r²SCAN lattice in the plane, and 12 Å of amorphous Al₂O₃, of about 3.2 g/cm³. The alloy is ordered, with In and Ga in alternate planes that are normal to the interface. The channel's two faces have 13 As–Al and 4 As–H bonds, and 4 As–As between their own atoms. The film has just enough oxygen to close every shell. The learned potentials NEP89 and PET-MAD melted the film and cooled it over about 110 ps, with restraints that kept the faces' chosen bonds, the layers and a small dipole, and kept it from crystallising. It was chosen from several such quenches for a clean gap and a weak field in the channel, in r²SCAN. r²SCAN made and undid 12 defects in it, to let it settle, and relaxed its atoms and its period. A real interface has many local structures, and this is only one model. Its faces' As was allowed to bond to the film's metal but not to O, which sets a large dipole. Seven As atoms there are threefold. In HSE06 the film's bands, and probably its defects' levels with them, lie 1.7 eV lower against the channel than on a cation-terminated (001) face, and the barrier for electrons is 1.1 eV in place of 2.8. Measured barriers are nearer the latter.", "method": "XPS binding energies by ΔSCF in VASP 6.6.1, with plane waves to 420 eV and PAW potentials, in the screened hybrid HSE06, the meta-GGA r²SCAN and the GGA PBEsol, each self-consistent. A binding energy is the total energy with one core electron taken from one atom, less the ground state's, with the atoms held. The valence electrons relax about the hole. The hole is spherical and has no spin, and the other core electrons are frozen, so there are no multiplets, spin–orbit splittings, satellites or widths. The structures were relaxed beforehand in our DFT code's HSE06. The runs have the one k-point (¼, ¼, ¼). The electron leaves the cell, and the hole's periodic images are removed by this study's own solution of Komsa and Pasquarello's model, with the layers' calculated optical permittivities. That leaves a lone hole at its nearest interface, with the thick layer on each side going on for ever, and with any layer of under 8.5 Å between them as it is. No layer has free carriers. The defect has the lowest form that a search found near its site, from starts that were built by rule or proposed by learned potentials. It's named as it was built, and its bonds show what it became. Only a few of the added and near atoms have a hole. Most near ones were picked for a bond to an added atom or for the largest change of their potential in our DFT code, so they aren't typical. Each charge has the spin that a search for lower electronic states found in our DFT code, and keeps it with the hole. Of the charges that stayed at the defect, those given are up to three that HSE06 has lowest as the Fermi level crosses the gap of In₀.₅Ga₀.₅As, with the one at its top, and the neutral one of a bare O vacancy. None under −4 was tried, and those over +4 only for some impurities and added protons. The defect's own images are removed by that model too, with static permittivities, and its cell is lined up with the clean stack at the far atoms. The PAW files are Al_GW, As_GW, Ga_d, H, In_d and O. VASP's warning from BRMIX comes once, as a charged cell's run starts from neutral atoms' densities, and is harmless there. Where mixing didn't settle, a run went on by direct minimisation, and any error from FEXCP is that first try's.", "known_errors": "Against measurements, this study's HSE06 values (r²SCAN's at metals) were off on average by 0.32 eV (28.4%) in 55 shifts of atoms at interfaces or defects (with the right sign in 50 of the 51 of 0.3 eV or more), 0.33 eV (12.1%) in 16 shifts between layers (with the right sign in 16 of the 16 of 0.3 eV or more) and 0.42 eV (42% of a typical shift of 1 eV) in 38 lines counted from another element's or from a metal's Fermi level. Our marks are 25% with nine right signs in ten for each of the first two groups, and 0.5 eV for the third. By those, the first misses. Without GeO₂'s values, whose miss led us to change Ge's PAW file, the first group was 0.29 eV (26.6%) off, and the first misses. 49 more measured values have no calculated one. A measured peak's assignment to a bonding is itself often inferred, and some were measured on another shell, as Ga's and Ge's 3d. Of the shifts in the first two groups, O's 12 were 0.50 eV (32.1%) off; As's 2 were 0.53 eV (54%) off; Ga's 6 were 0.39 eV (55%) off, too small. As a test of the frozen core, HSE06's shifts between gas molecules were set against all-electron ΔSCF in PySCF: O 1s was, on average over 15 shifts, 0.02 eV (1%) off; As 3d was, in one shift, 0.16 eV (4%) too large; Ga 2p was, on average over 2 shifts, 0.08 eV (5%) too large. In r²SCAN, a cell of twice the area moved six shifts in three clean stacks by up to 0.04 eV (4% of a shift of 1 eV), and a 4 × 4 mesh of k-points by up to 0.01. A shift between two layers includes this model's interface dipole. Its error can only be judged from the band offsets, which have the functional's own error too. In our DFT code's HSE06 its barrier for holes from In₀.₅Ga₀.₅As into amorphous Al₂O₃, as a mean over its interfaces, is 1.17 eV (44%) over one laboratory's measurement. Over this study's defects the size checks average 0.02, 0.03 and 0.07 eV at charges 0, ±1 and ±2 (about 9, 3 and 6% of the initial-state changes), though far-reaching forms have none. At ±3 and ±4, where few have one, the correction for the defect's images averages 0.4 eV (25%). No higher charge has one, so those are the least sure. ", "notes": ["With the defect in charge −2, 6 bonds beyond the defect's own atoms have formed or broken, so the changes include a rearrangement of the stack."], "conventions": "A shift is positive where the binding energy is higher, and counts from a layer's mean line in the clean stack: O 1s from that of the amorphous Al₂O₃ and As 3d and Ga 2p from that of the In₀.₅Ga₀.₅As. A mean line is that of the layer's regular inner atoms, with their mean initial state and the mean screening of up to three of them. A shift's initial-state part is that of the core's Kohn–Sham level in the ground state, and its final-state part is the rest, which comes from how the hole is screened. Each binding energy is calculated as a difference from the same line in a gas, and put on an absolute scale by the measured O 1s at 539.9 eV in H₂O (as given in Huang, J. Chem. Theory Comput., 20, 7990, 2024). A shift uses no measured value. The valence edge of In₀.₅Ga₀.₅As is its bulk's, at the layer's middle in the clean stack, in each functional's own bands, and a crystal's includes spin–orbit coupling. Its distance from this cell's last filled level is our DFT code's, with r²SCAN's for PBEsol. A measurement from the Fermi level is higher by that level's height over the edge. An IAO charge is an atom's charge in our DFT code's intrinsic atomic orbitals, in HSE06, without the hole. Atoms keep their numbers in the clean stack. A depth counts from the plane that divides two layers, which an interface's own atoms can lie on either side of. Interface 1 is the upper As-terminated (001) face of In₀.₅Ga₀.₅As under Al₂O₃. Interface 2 is the lower As-terminated (001) face of In₀.₅Ga₀.₅As under Al₂O₃. Added atoms follow the last. A change is an atom's binding energy with the defect, less its own in the clean stack. Places in Å count from the defect's centre, with z across the layers.", "mean_lines_of_the_clean_stack": [{"line": "Ga 2p", "layer": "In₀.₅Ga₀.₅As", "inner_atoms": 16, "of_which_a_hole_counts_in_the_mean": 1, "shift_eV": "the zero", "Ga 2p binding energy from the valence edge of In₀.₅Ga₀.₅As, less that of gaseous GaCl₃ from the vacuum, eV": {"HSE06": -9.56, "r²SCAN": -9.34, "PBEsol": -9.07}, "standard_deviation_of_their_initial_state_shifts_in_PBEsol_eV": 0.04, "slope_of_the_layer's_initial_state_shifts_along_z_in_PBEsol_eV_per_nm": 0.02, "part of the line that is screening by the other layers, in the continuum model, eV": 0.02}, {"line": "As 3d", "layer": "In₀.₅Ga₀.₅As", "inner_atoms": 40, "of_which_a_hole_counts_in_the_mean": 1, "shift_eV": "the zero", "As 3d binding energy from the valence edge of In₀.₅Ga₀.₅As, less that of gaseous AsH₃ from the vacuum, eV": {"HSE06": -8.48, "r²SCAN": -8.38, "PBEsol": -8.05}, "standard_deviation_of_their_initial_state_shifts_in_PBEsol_eV": 0.08, "slope_of_the_layer's_initial_state_shifts_along_z_in_PBEsol_eV_per_nm": 0.02, "part of the line that is screening by the other layers, in the continuum model, eV": 0.02}, {"line": "O 1s", "layer": "amorphous Al₂O₃", "inner_atoms": 44, "of_which_a_hole_counts_in_the_mean": 3, "shift_eV": "the zero", "O 1s binding energy from the valence edge of In₀.₅Ga₀.₅As, eV": {"HSE06": 532.14, "r²SCAN": 532.39, "PBEsol": 532.46}, "standard_deviation_of_their_initial_state_shifts_in_PBEsol_eV": 0.48, "slope_of_the_layer's_initial_state_shifts_along_z_in_PBEsol_eV_per_nm": -0.28, "part of the line that is screening by the other layers, in the continuum model, eV": -0.17}], "the_same_atoms_in_the_clean_stack": [{"atom": "As104", "place": "0.9 Å into the In₀.₅Ga₀.₅As from interface 1", "bonds_angstrom": {"As99": 2.487, "Ga96": 2.55, "In89": 2.67}, "bond_angles_degrees": [93, 102, 108], "iao_charge": -0.13, "As 3d shift, eV": {"HSE06": 0.14, "r²SCAN": 0.12, "PBEsol": 0.09}, "parts_of_PBEsol's_shift_eV": {"initial_state": 0.07, "final_state": 0.02}}, {"atom": "Ga92", "place": "2.6 Å into the In₀.₅Ga₀.₅As from interface 1", "bonds_angstrom": {"As83": 2.466, "As84": 2.488, "As100": 2.53, "As99": 2.587}, "iao_charge": 0.08, "Ga 2p shift, eV": {"HSE06": 0.06, "r²SCAN": 0.04, "PBEsol": 0.02}, "parts_of_PBEsol's_shift_eV": {"initial_state": -0.01, "final_state": 0.03}}], "with_the_defect": [{"charge": "0", "net_spin_moment_mu_B": 0, "Fermi levels at which our DFT code's HSE06 has it lowest of the charges that stayed at the defect, in eV over the valence edge of In₀.₅Ga₀.₅As where that layer comes nearest, in a gap of 0.52 eV": [0.0], "place": "1.5 Å into the In₀.₅Ga₀.₅As from interface 1", "new_bonds_angstrom": {"In91–O248": 2.09, "As104–O248": 1.79}, "atoms_with_a_hole": [{"atom": "O248", "which": "added", "place": "1.5 Å into the In₀.₅Ga₀.₅As from interface 1", "bonds_angstrom": {"As104": 1.793, "In91": 2.085}, "bond_angles_degrees": [125], "iao_charge": -0.84, "O 1s shift, eV": {"HSE06": -3.12, "r²SCAN": -3.08, "PBEsol": -2.85}, "parts_of_PBEsol's_shift_eV": {"initial_state": -1.01, "final_state": -1.84}}, {"atom": "As104", "which": "bonded to the added O", "place": "0.9 Å into the In₀.₅Ga₀.₅As from interface 1", "bonds_angstrom": {"O248": 1.793, "Ga96": 2.562, "In89": 2.703}, "bond_angles_degrees": [96, 100, 104], "iao_charge": 0.34, "As 3d shift, eV": {"HSE06": 0.38, "r²SCAN": 0.42, "PBEsol": 0.37}, "parts_of_PBEsol's_shift_eV": {"initial_state": 0.27, "final_state": 0.1}, "change_eV": {"HSE06": 0.25, "r²SCAN": 0.29, "PBEsol": 0.28}, "parts_of_PBEsol's_change_eV": {"initial_state": 0.2, "final_state": 0.08}}, {"atom": "Ga92", "which": "3.5 Å from the defect's centre", "place": "2.9 Å into the In₀.₅Ga₀.₅As from interface 1", "bonds_angstrom": {"As84": 2.414, "As83": 2.42, "As100": 2.449}, "bond_angles_degrees": [108, 119, 130], "iao_charge": 0.24, "Ga 2p shift, eV": {"HSE06": 0.37, "r²SCAN": 0.3, "PBEsol": 0.24}, "parts_of_PBEsol's_shift_eV": {"initial_state": 0.25, "final_state": -0.01}, "change_eV": {"HSE06": 0.31, "r²SCAN": 0.27, "PBEsol": 0.23}, "parts_of_PBEsol's_change_eV": {"initial_state": 0.25, "final_state": -0.02}}], "near_atoms_angstrom": {"O248": [0.0, 0.0, 0.0], "As104": [-1.19, 1.22, 0.56], "In91": [-0.5, -1.84, -0.83], "As88": [-2.05, -0.7, -2.55], "Ga96": [-3.18, 0.94, -1.03], "In89": [-0.2, 3.44, -0.61], "Ga92": [3.06, 1.03, -1.38], "As83": [1.32, 2.28, -2.5], "In75": [-0.29, 0.73, -3.87], "As102": [-1.93, -3.33, 0.87], "O153": [1.34, -3.21, 2.38], "As81": [1.26, -3.5, -2.13], "O191": [-3.17, -0.39, 3.04], "O229": [0.33, -1.49, 4.23], "O217": [-0.38, 1.01, 4.48], "Al200": [2.06, -2.03, 3.67], "Al114": [-3.3, -2.16, 2.6]}, "PBEsol's initial-state changes of the near atoms' lines, with no hole, eV": {"As104 3d": 0.2, "In91 3d": -0.24, "As88 3d": -0.14, "Ga96 2p": -0.18, "In89 3d": -0.08, "Ga92 2p": 0.25, "As83 3d": 0.11, "In75 3d": -0.02, "As102 3d": -0.08, "O153 1s": -0.03, "As81 3d": 0.03, "O191 1s": -0.02, "O229 1s": -0.03, "O217 1s": -0.04, "Al200 2p": -0.02, "Al114 2p": -0.06}}, {"charge": "−2", "net_spin_moment_mu_B": 0, "place": "1.6 Å into the In₀.₅Ga₀.₅As from interface 1", "new_bonds_angstrom": {"In91–O248": 2.03, "Ga92–O248": 1.82, "As104–Al225": 2.57, "O139–Al158": 2.12, "Al155–O247": 1.85, "Al166–O209": 2.03}, "broken_bonds_angstrom": {"Al155–O164": 3.32, "Al184–O214": 2.6}, "atoms_with_a_hole": [{"atom": "O248", "which": "added", "place": "1.6 Å into the In₀.₅Ga₀.₅As from interface 1", "bonds_angstrom": {"Ga92": 1.817, "In91": 2.026}, "bond_angles_degrees": [132], "iao_charge": -0.84, "O 1s shift, eV": {"HSE06": -4.05, "r²SCAN": -4.01, "PBEsol": -3.71}, "parts_of_PBEsol's_shift_eV": {"initial_state": -1.91, "final_state": -1.8}}, {"atom": "As104", "which": "4.2 Å from the defect's centre", "place": "0.6 Å into the In₀.₅Ga₀.₅As from interface 1", "bonds_angstrom": {"Ga96": 2.417, "Al225": 2.568, "In89": 2.691}, "bond_angles_degrees": [101, 111, 121], "iao_charge": -0.36, "As 3d shift, eV": {"HSE06": -1.02, "r²SCAN": -0.99, "PBEsol": -0.88}, "parts_of_PBEsol's_shift_eV": {"initial_state": -0.95, "final_state": 0.07}, "change_eV": {"HSE06": -1.16, "r²SCAN": -1.11, "PBEsol": -0.97}, "parts_of_PBEsol's_change_eV": {"initial_state": -1.02, "final_state": 0.05}}, {"atom": "Ga92", "which": "bonded to the added O", "place": "2.5 Å into the In₀.₅Ga₀.₅As from interface 1", "bonds_angstrom": {"O248": 1.817, "As84": 2.496, "As83": 2.524, "As100": 2.607}, "iao_charge": 0.43, "Ga 2p shift, eV": {"HSE06": -0.76, "r²SCAN": -0.75, "PBEsol": -0.68}, "parts_of_PBEsol's_shift_eV": {"initial_state": -0.99, "final_state": 0.31}, "change_eV": {"HSE06": -0.82, "r²SCAN": -0.79, "PBEsol": -0.7}, "parts_of_PBEsol's_change_eV": {"initial_state": -0.98, "final_state": 0.28}}], "near_atoms_angstrom": {"O248": [0.0, 0.0, 0.0], "Ga92": [1.17, 1.07, -0.88], "In91": [-1.52, -1.18, -0.65], "As83": [-0.18, 2.72, -2.24], "As84": [2.56, -0.32, -2.43], "O153": [0.06, -2.65, 2.47], "As81": [-0.15, -3.07, -2.11], "As100": [3.05, 2.1, 0.6], "As88": [-3.38, -0.11, -2.22], "Al200": [0.77, -1.51, 3.75], "As104": [-3.38, 2.27, 0.93], "As102": [-3.18, -2.7, 0.92], "O170": [1.27, 0.18, 4.1], "In75": [-1.73, 1.27, -3.72], "Al135": [1.63, -3.41, 2.13], "Ga76": [1.19, -1.77, -3.79], "In89": [-1.78, 3.96, -0.42]}, "PBEsol's initial-state changes of the near atoms' lines, with no hole, eV": {"Ga92 2p": -0.98, "In91 3d": -0.63, "As83 3d": -0.33, "As84 3d": -0.51, "O153 1s": -0.45, "As81 3d": -0.43, "As100 3d": -0.46, "As88 3d": -0.3, "Al200 2p": -0.35, "As104 3d": -1.02, "As102 3d": -0.43, "O170 1s": -0.37, "In75 3d": -0.38, "Al135 2p": -0.47, "Ga76 2p": -0.38, "In89 3d": -0.22}}], "agreement_of_the_functionals_on_the_changes": {"margin": 0.1, "all methods": {"on_each_atom's_sign": {"agree": 4, "disagree": 0}, "on_each_pair's_order": {"agree": 5, "disagree": 0, "too_close_to_tell": 1}}, "r²SCAN against HSE06": {"on_each_atom's_sign": {"agree": 4, "disagree": 0}, "on_each_pair's_order": {"agree": 5, "disagree": 0, "too_close_to_tell": 1}, "mean_difference": 0.02, "mean_absolute_difference_as_percent_of_the_mean_size": 6.3, "mean_absolute_difference_in_changes_between_atoms_as_percent_of_their_mean_size": 5.1}, "PBEsol against HSE06": {"on_each_atom's_sign": {"agree": 4, "disagree": 0}, "on_each_pair's_order": {"agree": 5, "disagree": 0, "too_close_to_tell": 1}, "mean_difference": 0.065, "mean_absolute_difference_as_percent_of_the_mean_size": 16.5, "mean_absolute_difference_in_changes_between_atoms_as_percent_of_their_mean_size": 16.4}}, "median minutes for one hole on 32 CPUs, with each functional starting from the last one's orbitals": {"PBEsol": 5.2, "r²SCAN": 7.5, "HSE06": 36.0}, "run_times": ["single points of the ground state in VASP, in PBEsol, then r²SCAN, then HSE06, 3 runs (246 to 247 atoms): 4,284 to 4,898 s each on 32 vCPUs (AMD EPYC, Intel Xeon).", "single points with a core hole in VASP, in PBEsol, then r²SCAN, then HSE06, 13 runs (246 to 247 atoms): 2,098 to 3,935 s each on 32 vCPUs (AMD EPYC, Intel Xeon)."]}